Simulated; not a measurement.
{"formula": "La4SnBiSe2", "space_group": "P2/m", "property": "relaxed structure and formation energy", "method": {"name": "r²SCAN+rVV10", "program": "dft"}, "notes": ["A learned potential took the relaxation's first steps, and DFT finished it. No distortion of lower symmetry was looked for, except any that an order of spins or orbitals brings, so the crystal may be unstable against one.", "The values with spin–orbit coupling rest on a further run, with no atom moved. All the others leave it out.", "The hull is built from a list of measured and predicted phases of these elements, in the same method. Most of those were relaxed by a learned potential and then loosely by DFT, which in a few left the potential's cell as it was.", "Without spin–orbit coupling, which lowers free atoms of Tl, Pb, Bi and Po, the cohesive energy is too high.", "The states at the Fermi level are averaged over about 0.1 eV.", "A label such as La1 counts that element's sites, in the structure's order.", "Our list of phases has no other structure of this formula, so none was compared."], "values": {"formation_energy_eV_per_atom": -1.686, "energy_above_hull_meV_per_atom": 24, "cohesive_energy_eV_per_atom": 5.23, "band_gap_eV": 0.0, "states_at_fermi_level_per_eV_per_atom": 0.32, "unenhanced_sommerfeld_coefficient_mJ_per_K2_per_mol_of_atoms": 0.75, "density_g_per_cm3": 6.73, "volume_Å3_per_atom": 32.12, "magnetic_order": "none", "formation_energy_with_spin_orbit_eV_per_atom": -1.685, "band_gap_with_spin_orbit_eV": 0.0, "states_at_fermi_level_with_spin_orbit_per_eV_per_atom": 0.33, "dimensions_of_bonding": 3, "is_polar": false, "nearest_neighbours_Å": {"La–Se": 3.12, "La–Sn": 3.19, "La–Bi": 3.23}, "neighbours": {"La1": "3 Se (2 at 3.12 and 1 at 3.17 Å), 1 Sn at 3.19 Å and 2 Bi at 3.24 Å", "La2": "3 Se (1 at 3.12 and 2 at 3.16 Å), 2 Sn at 3.20 Å and 1 Bi at 3.23 Å", "Sn": "6 La (2 at 3.19 and 4 at 3.20 Å) [octahedron]", "Bi": "6 La (2 at 3.23 and 4 at 3.24 Å) [octahedron]", "Se1": "6 La at 3.12 Å [SeLa₆ octahedron]", "Se2": "6 La (4 at 3.16 and 2 at 3.17 Å) [SeLa₆ octahedron]"}, "lowest_mixture_of_other_formulas": [{"formula": "La4SnSe3", "space_group": "I4/mmm", "share_of_atoms": 0.667, "formation_energy_eV_per_atom": -1.958, "structure_is_from": "Alexandria"}, {"formula": "LaBi", "space_group": "Fm-3m", "share_of_atoms": 0.25, "formation_energy_eV_per_atom": -1.305, "structure_is_from": "the Materials Project"}, {"formula": "LaSn", "space_group": "Cmcm", "share_of_atoms": 0.083, "formation_energy_eV_per_atom": -0.943, "structure_is_from": "the Materials Project"}], "energy_above_that_mixture_meV_per_atom": 24}, "structure": {"cell": {"a": 7.708, "b": 4.519, "c": 7.834, "beta": 109.71}, "sites": [["La", "2m", 0.26, 0, 0.758], ["La", "2n", 0.2574, 0.5, 0.2485], ["Sn", "1a", 0, 0, 0], ["Bi", "1f", 0, 0.5, 0.5], ["Se", "1e", 0.5, 0.5, 0], ["Se", "1g", 0.5, 0, 0.5]], "relaxed_in": "r²SCAN+rVV10", "before_relaxation": {"source": "a calculated one from the Alexandria database", "space_group": "P2/m", "cell": {"a": 7.746, "b": 4.527, "c": 7.852, "beta": 109.67}, "sites": [["La", "2m", 0.2613, 0, 0.7582], ["La", "2n", 0.259, 0.5, 0.2493], ["Sn", "1a", 0, 0, 0], ["Bi", "1f", 0, 0.5, 0.5], ["Se", "1e", 0.5, 0.5, 0], ["Se", "1g", 0.5, 0, 0.5]]}}, "notes_on_the_results": {"notes": ["Through its 3 Se, each La shares edges with 3 La, and corners with 9 La (La–Se–La 91 to 180°). That count leaves out Sn and Bi.", "The formation energy is relative to double hcp La, grey Sn, rhombohedral Bi and trigonal Se.", "No lower state came from starting with parallel spins."], "on_the_method": {"known_error": "On compounds with a large volume per atom in our tests, it missed measured formation enthalpies by 0.06 eV per atom and volumes by 1.7% on average. Its competing phases and elements may have used any of our builds. Put on one zero, their energies agreed within 0.13 meV per atom in nine of ten, but about one magnetic run in fifty ended in another state."}}, "run_times": {"relaxation_and_ground_state": ["The learned potential PET-MAD, first guess at the structure, which DFT may not use (8 atoms): 13 s on 4 vCPUs (AMD EPYC).", "r²SCAN+rVV10 single point, 2 runs (8 atoms): 17 s (120 k-points, light settings) and 20 s (32 k-points, spin-polarised) on 4 vCPUs (AMD EPYC).", "r²SCAN+rVV10 single point, 3 runs (8 atoms): from 9 s (120 k-points, spin-polarised, light settings) to 13 s (336 k-points) on 16 vCPUs (AMD EPYC), summing to 31 s.", "r²SCAN+rVV10 relaxation (8 atoms, 144 k-points, 5 steps): 15 s on 16 vCPUs (AMD EPYC).", "r²SCAN+rVV10 single point with band energies (8 atoms, 168 k-points, bands at 265 k-points): 16 s on 16 vCPUs (AMD EPYC).", "r²SCAN+rVV10 single point with density of states (8 atoms, 80 k-points, 640-point k-mesh for the density of states): 12 s on 16 vCPUs (AMD EPYC).", "r²SCAN+rVV10+SOC single point with density of states (8 atoms, 80 k-points, 640-point k-mesh for the density of states): 45 s on 16 vCPUs (AMD EPYC).", "Together these used 35 vCPU-minutes."]}}